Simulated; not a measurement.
{"formula": "Ba6PuO8", "space_group": "Fm-3m", "property": "relaxed structure and formation energy", "method": {"name": "r²SCAN", "program": "dft", "known_error": "On compounds of Pa to Cm in our tests, with or without rVV10, it missed over 50 measured formation enthalpies by 0.07 to 0.08 eV per atom and 147 volumes by 2.2% on average."}, "notes": ["A learned potential took the relaxation's first steps, and DFT finished it. No distortion of lower symmetry was looked for, except any that an order of spins or orbitals brings, so the crystal may be unstable against one.", "The values with spin–orbit coupling rest on a further run, with no atom moved and the spins started along c. All the others leave it out. With Pa to Cm we haven't tested the coupling's effect on the formation energy against measurement, and it can differ much between functionals and between programs.", "The hull is built from a list of measured and predicted phases of these elements, in the same method. Most of those were relaxed by a learned potential and then loosely by DFT, which in a few left the potential's cell as it was.", "In our tests the cohesive energies of Th to Cm missed by up to 1 eV per atom.", "The density takes Pu's mass number as 244.", "A label such as O1 counts that element's sites, in the structure's order.", "The formation energy is relative to bcc Ba, distorted δ-Pu (not its usual form, antiferromagnetic in r²SCAN, unlike the real metal) and O₂ molecules.", "Our list of phases has no other structure of this formula, so none was compared.", "A partly filled 5f shell has several states in r²SCAN, and a calculation can end in one that is up to 0.1 eV per atom above the lowest, with another gap and another ranking of the magnetic orders.", "The moments on plutonium are the spins alone, without the orbital moment, which opposes the spin and is usually as large or larger. The real moments on plutonium, and their order, may be quite different, or they may vanish.", "Plutonium has no stable isotope, so this crystal is radioactive.", "Its gap is called direct or indirect in the zone of the magnetic cell, which is twice as large as the crystal's primitive cell and folds its bands. r²SCAN puts the filled 5f levels of plutonium too high and the empty ones too low, so the real gap may be much wider than r²SCAN's, as it was by 1.5 to 2 eV in our tests of three dioxides.", "r²SCAN can choose the wrong magnetic order, or give one to a crystal that really has none."], "values": {"formation_energy_eV_per_atom": -2.928, "energy_above_hull_meV_per_atom": 27, "cohesive_energy_eV_per_atom": 5.47, "band_gap_eV": 0.91, "gap_is_direct": false, "least_direct_gap_eV": 0.94, "density_g_per_cm3": 6.15, "volume_Å3_per_atom": 21.53, "magnetic_order": "antiferromagnetic", "kind_of_order_is_decided_in_this_method": true, "net_moment_μB_per_formula_unit": 0.0, "formation_energy_with_spin_orbit_eV_per_atom": -2.944, "band_gap_with_spin_orbit_eV": 0.96, "dimensions_of_bonding": 3, "is_polar": false, "nearest_neighbours_Å": {"Pu–O": 2.26, "Ba–O": 2.72}, "neighbours": {"Ba": "6 O (2 at 2.72 and 4 at 2.76 Å) [BaO₆ octahedron, angles 71 to 109°]", "Pu": "6 O at 2.26 Å [PuO₆ octahedron]", "O1": "6 Ba at 2.72 Å", "O2": "1 Pu at 2.26 Å and 4 Ba at 2.76 Å"}, "shortest_distances_of_other_pairs_Å": {"Ba–Ba": 3.85, "Ba–Pu": 3.85}, "lowest_mixture_of_other_formulas": [{"formula": "BaO", "space_group": "Fm-3m", "share_of_atoms": 0.6, "formation_energy_eV_per_atom": -2.759, "structure_is_from": "the Materials Project"}, {"formula": "Ba3Pu2O7", "space_group": "Cmcm", "share_of_atoms": 0.4, "formation_energy_eV_per_atom": -3.249, "structure_is_by_analogy": true}], "energy_above_that_mixture_meV_per_atom": 27}, "structure": {"cell": {"a": 10.89}, "sites": [["Ba", "24d", 0, 0.25, 0.25], ["Pu", "4a", 0, 0, 0], ["O", "8c", 0.25, 0.25, 0.25], ["O", "24e", 0.2071, 0, 0]], "relaxed_in": "r²SCAN", "before_relaxation": {"source": "a calculated one from the Alexandria database", "space_group": "Fm-3m", "cell": {"a": 11.008}, "sites": [["Ba", "24d", 0, 0.25, 0.25], ["Pu", "4a", 0, 0, 0], ["O", "8c", 0.25, 0.25, 0.25], ["O", "24e", 0.2063, 0, 0]]}}, "notes_on_the_results": {"notes": ["Through its 6 O, Ba shares edges with 8 Ba and 2 Pu, and corners with 6 Ba (Ba–O–Ba 161 to 180°). Through its 6 O, Pu shares edges with 12 Ba.", "The relaxed crystal is itself among the listed phases, one from Alexandria."]}, "run_times": {"relaxation_and_ground_state": ["The learned potential PET-OMat, first guess at the structure, which DFT may not use (15 atoms): 11 s on 4 vCPUs (AMD EPYC).", "r²SCAN single point, 4 runs (15 atoms, spin-polarised): from 22 s (4×4×4 k-mesh, light settings) to 45 s (128 k-points) on 4 vCPUs (Intel Xeon), summing to 2.1 min.", "r²SCAN single point, 3 runs (30 atoms, spin-polarised): from 13 s (32 k-points, light settings) to 40 s (64 k-points) on 16 vCPUs (AMD EPYC), summing to 68 s.", "r²SCAN relaxation (15 atoms, 4×4×4 k-mesh, spin-polarised, 5 steps): 27 s on 16 vCPUs (AMD EPYC).", "r²SCAN single point with band energies, 4 runs (30 atoms, spin-polarised): from 38 s (64 k-points, bands at 22 k-points) to 85 s (64 k-points, bands at 26 k-points) on 16 vCPUs, summing to 3.6 min.", "r²SCAN+SOC single point with band energies (30 atoms, 25 k-points, bands at 8 k-points): 14 min on 16 vCPUs (Intel Xeon).", "Together these used 5.2 vCPU-hours."]}}